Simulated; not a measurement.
{"property": "core-level binding energies and their shifts (XPS)", "surface": "α-cristobalite SiO₂(101) with 4.9 single silanols per nm²", "species": "ZrBr4 (zirconium tetrabromide), adsorbed whole. Its Zr is bonded to 2 O of the surface. It accepts 2 hydrogen bonds.", "structure_from": "r²SCAN+rVV10 in our DFT code relaxed it, after a search with a learned potential. It's the lowest structure found in which the adsorbate stays whole, and its reactions, which may lead lower, weren't searched for. In that functional it lies at -1.10 eV from the clean slab and the free adsorbate.", "series": ["Core levels after adsorption of compounds of Zr on α-cristobalite SiO₂(101) with 4.9 single silanols per nm², changing the ligands", "Core levels after adsorption of the compounds MBr4 on α-cristobalite SiO₂(101) with 4.9 single silanols per nm², changing the central atom M", "Core levels after adsorption of ZrBr4 on the metals, nitrides and oxides that meet in selective deposition, changing the surface"], "slab": "The slab was cut from the bulk crystal, with two sheets of tetrahedra. Its lowest layers are held at the bulk's places, and their cut bonds are capped with H. Its top was annealed with the learned potential PET-MAD-S 1.6, and r²SCAN+rVV10 then chose among several forms. Here its cell has 64 O, 32 Si, 16 H, Zr and 4 Br in all, on 1.63 nm², which makes 0.61 of the added species per nm².", "definition": "A binding energy is the energy that takes one electron out of that atom's core shell, with the other electrons relaxed and the nuclei held, as in the main line of an X-ray photoelectron spectrum (XPS). It counts from the clean face's vacuum level, with the substrate's own lines held where they are on the clean face, as spectra are aligned in practice. A measured spectrum counts from the sample's Fermi level, and so lies several eV lower, so it's the distances between the lines here, the substrate's included, that compare with one. A shift is this line less the other, so that a positive one is a higher binding energy. Its initial-state part is the change in the depth of the shell's Kohn–Sham level without a hole, and its final-state part is the rest, which is negative where the hole is better screened. Satellites, multiplets and vibrations are left out.", "method": "Plane-wave PAW DFT in VASP 6.6.1, in r²SCAN, HSE06 and PBEsol, all on that one structure, with a cutoff of 450 eV, real-space projectors, Gaussian smearing of 0.05 eV, the Γ point, and the Coulomb kernel cut off across the vacuum. The PAW files are O, Si_GW, H, Zr_sv and Br_GW. Each energy is the difference of two self-consistent total energies, with and without the hole (ΔSCF). The hole is spherical and has no spin, and the rest of the core is frozen. The runs have no spin. The electron leaves the slab. Our own classical correction turns the thin slab, with a hole in every cell, into a thick solid with one hole. It treats the hole as a charge in a layered dielectric (after Komsa and Pasquarello, Phys. Rev. Lett. 110, 095505, 2013), whose permittivity is the slab's own answer to a field in r²SCAN. With a hole the bands' fillings are held, with few or no empty bands, so VASP's warnings of too few bands and of their order are expected. The energy is minimised until a step gains under 3 meV, or for at most 16 steps (twice, if those still gain over 30), in PBEsol from the ground state's orbitals, and then in each other functional from the last one's. That aims at the state which grows out of the ground state, though where the hole pulls an empty level down, electrons can drift into it. Charges are Bader's, from critic2, and count the hole's own. They're only a rough guide to a shift, since a hole makes its atom's basin swell, and the border between two atoms of one element moves easily. So a species' gain of Bader electrons overstates what the hole draws from the slab, most of all where its atom is bonded to the surface. A bond here is a distance within about 0.4 Å of the sum of two covalent radii.", "scale": "The calculation gives only differences, so each functional is made to match one measured line of each element, which no shift depends on: Zr 3d5/2 at 178.8 eV from the Fermi level in zirconium (as given by the X-Ray Data Booklet), with HSE06 made to match r²SCAN on ZrCl4 gas instead; Br 3d5/2 at 77.36 eV in HBr gas (as given by Beach, 1985); O 1s at 539.9 eV in H2O gas (as given by Ozaki et al., 2016); Si 2p3/2 at 107.1 eV in SiH4 gas (our estimate from the 107.3 eV that Ozaki et al., 2016 give for Si 2p, which we take for the doublet's centre). ", "known_errors": "Our lab check was on OH, water and small molecules on oxides, half of them on TiO₂. r²SCAN missed 14 measured shifts between two lines of one element in one sample by 0.30 eV on average, or 11% of their mean size (HSE06 by 0.31 eV and PBEsol by 0.29 eV), and by 1.1 at most, and had the right sign in 14 of the 14 of 0.2 eV or more. It missed 4 distances between lines of unlike elements by 0.34 eV on average, or 0.16% (HSE06 by 0.26 eV and PBEsol by 0.53 eV), and by 0.5 at most. That met our own marks. It had no case like this one, with such a species on this sort of substrate, so these values' errors may be larger. A transition metal's own line in a compound is less sure: r²SCAN missed 6 measured shifts of Ti, Cr, Fe and Co between gases by 0.45 eV on average, or 18% (HSE06 by 0.30 eV). The scale of Zr is set in a metallic crystal, and carries over to other materials less well. On such scales r²SCAN's binding energies of gases were off from measurements by -0.1 to +0.1 eV for Sn, -1.2 to -0.3 eV for Ti, -1.1 to -0.3 eV for Cr, +0.3 to +0.4 eV for Fe and +0.2 to +0.9 eV for Co (at most 0.3%), and no other element was tested. A distance between such a line and another element's has that error too, and shifts between like compounds should be surer. On the molecules by which we chose the PAW files, r²SCAN's shifts differed on average from those of all-electron PySCF, whose whole core relaxes, by 0.05 eV for Zr (2%; 4 molecules; 0.05 eV in the final-state part alone), 0.08 eV for Br (3%; 4 molecules; 0.01 eV in the final-state part alone), 0.03 eV for O (2%; 8 molecules; 0.05 eV in the final-state part alone) and 0.18 eV for Si (7%; 6 molecules; 0.11 eV in the final-state part alone). In tests on a few insulators and semiconductors, a line moved by 0.03 eV on average and 0.16 at most with the holes twice as far apart, at the same coverage (21 holes, in PBEsol); by 0.03 eV on average and 0.10 at most with a thicker slab (9 holes, in PBEsol); by 0.01 eV on average and 0.08 at most with a finer k-mesh (15 holes, in PBEsol); by 0.03 eV on average and 0.13 at most with a cutoff of 600 eV and exact projectors (9 holes, in r²SCAN). Between our thin slabs of one compound, the distance of the substrate's own lines from each other varies by up to about 0.4 eV (0.7 in SrTiO₃). No shift of a surface species from a free molecule was checked against measurements, and such a one also has the error of the face's vacuum level. The lines are for this coverage, and include the field of the species in the other cells. In three PBEsol tests outside metals, a quarter of the coverage moved a line by 0.14 to 0.37 eV, or 14 to 27% of the species' change to the vacuum level. A line also depends on its structure: bonds 0.02 Å shorter moved one molecule's Hf 4f by 0.22 eV.", "substrate": {"about": "Its own lines are of a hole on one atom near the clean slab's middle, which is only 4 Å under its outermost atoms, moved by their initial-state shifts to the mean of that element's atoms there.", "binding_energy_eV": {"Si 2p3/2": {"r²SCAN": 108.64, "HSE06": 108.69, "PBEsol": 108.4}, "O 1s": {"r²SCAN": 537.97, "HSE06": 537.95, "PBEsol": 537.94}}, "electronic_permittivity_in_the_slab's_middle_in_r²SCAN": 2.2, "change_of_the_vacuum_level_from_the_clean_face's_in_r²SCAN_eV": 0.32}, "lines": [{"line": "Zr 3d5/2", "atom": "Zr1", "which_is": "Zr in ZrBr4, bonded to 4 Br, and to 2 O of the surface", "atoms_like_it_with_itself": 1, "bond_lengths_ang": {"Br": [2.47, 2.54, 2.55, 2.58], "surface O": [2.33, 2.59]}, "height_over_the_clean_face's_outermost_heavy_atom_ang": 1.3, "binding_energy_eV": {"r²SCAN": 188.29, "HSE06": 188.31, "PBEsol": 187.84}, "shifts": [{"from": "free ZrBr4's Zr bonded to 4 Br", "eV": {"r²SCAN": -0.51, "HSE06": -0.48, "PBEsol": -0.57}, "initial-state_part_in_r²SCAN_eV": 0.18, "final-state_part_in_r²SCAN_eV": -0.69}], "in_r²SCAN": {"bader_charge_without_and_with_the_hole_e": [2.28, 2.13], "species'_gain_of_bader_electrons_with_the_hole": 0.16, "correction_for_the_hole's_images_already_included_eV": 2.21}}, {"line": "Br 3d5/2", "atom": "Br2", "which_is": "Br in ZrBr4, bonded to Zr", "atoms_like_it_with_itself": 4, "bond_lengths_ang": {"Zr": [2.54]}, "height_over_the_clean_face's_outermost_heavy_atom_ang": 0.9, "binding_energy_eV": {"r²SCAN": 74.63, "HSE06": 74.64, "PBEsol": 74.63}, "shifts": [{"from": "free ZrBr4's Br bonded to Zr", "eV": {"r²SCAN": -1.44, "HSE06": -1.46, "PBEsol": -1.44}, "initial-state_part_in_r²SCAN_eV": -0.68, "final-state_part_in_r²SCAN_eV": -0.76}], "in_r²SCAN": {"bader_charge_without_and_with_the_hole_e": [-0.57, 0.09], "species'_gain_of_bader_electrons_with_the_hole": 0.1, "range_of_the_like_atoms'_initial-state_shifts_from_this_one_eV": [-0.02, 0.39], "correction_for_the_hole's_images_already_included_eV": 2.17}}, {"line": "O 1s", "atom": "O3", "which_is": "surface O bonded to 2 Si, and to Zr of the species", "atoms_like_it_with_itself": 1, "bond_lengths_ang": {"Si": [1.64, 1.66], "species Zr": [2.59]}, "height_over_the_clean_face's_outermost_heavy_atom_ang": -1.3, "binding_energy_eV": {"r²SCAN": 538.83, "HSE06": 538.83, "PBEsol": 538.76}, "shifts": [{"from": "the substrate's own line", "eV": {"r²SCAN": 0.86, "HSE06": 0.88, "PBEsol": 0.82}, "initial-state_part_in_r²SCAN_eV": 1.18, "final-state_part_in_r²SCAN_eV": -0.32}], "in_r²SCAN": {"bader_charge_without_and_with_the_hole_e": [-1.61, -0.92], "correction_for_the_hole's_images_already_included_eV": 2.02}}, {"line": "O 1s", "atom": "O4", "which_is": "surface O bonded to H and Si, and to Zr of the species", "atoms_like_it_with_itself": 1, "bond_lengths_ang": {"H": [0.97], "Si": [1.66], "species Zr": [2.33]}, "height_over_the_clean_face's_outermost_heavy_atom_ang": 0.2, "binding_energy_eV": {"r²SCAN": 539.83, "HSE06": 539.84, "PBEsol": 539.7}, "shifts": [{"from": "the substrate's own line", "eV": {"r²SCAN": 1.86, "HSE06": 1.89, "PBEsol": 1.76}, "initial-state_part_in_r²SCAN_eV": 1.73, "final-state_part_in_r²SCAN_eV": 0.13}], "in_r²SCAN": {"bader_charge_without_and_with_the_hole_e": [-1.47, -0.88], "correction_for_the_hole's_images_already_included_eV": 2.09}}], "agreement_of_the_functionals": {"shifts_whose_sign_they_agree_on": 4, "shifts_whose_sign_they_disagree_on": 0, "their_mean_span": "0.07 eV, or 6% of the shifts' mean size"}, "clean_face's_top_atoms'_binding_energies_in_r²SCAN_eV": ["O bonded to H and Si, 0.3 Å deep: 538.52", "O bonded to 2 Si, 1.3 Å deep: 538.13", "O bonded to 2 Si, 1.9 Å deep: 538.04", "O bonded to 2 Si, 2.9 Å deep: 537.98"], "structure": {"about": "In Å, with z along the outward normal. The atoms with lines are numbered, and the rest of the species and the slab's nearest atoms follow.", "cell_ang": [[12.857, 0.0, 0.0], [-2.052, 12.692, 0.0], [0.0, 0.0, 22.0]], "atoms": ["Zr1 0.00 0.00 0.00", "Br2 2.01 -1.51 -0.42", "O3 -0.06 -0.03 -2.59", "O4 -1.36 -1.50 -1.15", "Br -0.73 -0.94 2.16", "Br -1.94 1.66 -0.34", "Br 1.51 1.98 0.53", "H -2.12 -1.97 -0.78", "Si -1.35 -1.04 -2.75", "Si 0.96 0.73 -3.65", "H -4.44 1.40 -0.68", "H 0.43 3.82 -0.93", "O 1.07 2.26 -3.18", "O 0.35 0.53 -5.13", "O 2.39 0.04 -3.55", "O -2.70 -0.27 -3.11", "O -1.12 -2.24 -3.77", "H 3.59 0.79 -0.93", "O -3.81 3.10 -2.67", "O 3.66 -3.37 -2.64", "H 3.93 3.58 -1.17", "O -5.20 1.33 -1.26", "O 1.07 -3.44 -3.10", "O 4.01 1.20 -1.70", "O 0.30 4.37 -1.71", "O -1.31 3.19 -3.55"]}, "run_times": ["the ground state of a slab in VASP, in PBEsol and then r²SCAN and then HSE06, with its answer to a field (117 atoms): 1,264 s on 16 vCPUs (AMD EPYC).", "a core hole of a slab in VASP, in PBEsol and then r²SCAN and then HSE06, 4 runs (117 atoms): 771 to 1,515 s each on 16 vCPUs (AMD EPYC)."]}